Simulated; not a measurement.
{"formula": "K2CoNpO6", "space_group": "I4/mmm", "property": "magnetic ground state among collinear orders", "method": {"name": "r²SCAN+U (U = 2.3 eV on Co and 1 eV on Np)", "program": "dft", "known_error": "On oxides and halides with a U in our tests, it told rightly whether a magnet has a net moment or is an antiferromagnet in 158 of 184, missed measured ordered moments by 0.3 μB on average, and gave an order to 10 of 11 that really have none."}, "notes": ["The moments are spins alone, and a site's is that within a sphere whose radius is about 0.4 of its atom's shortest bond.", "A label such as O1 counts that element's sites, in the structure's order.", "The values with spin–orbit coupling rest on a further run, with no atom moved and the spins started along c. All the others leave it out. A small change in an actinide's spin doesn't show that the coupling matters little.", "The moments on neptunium are the spins alone, without the orbital moment, which opposes the spin and is usually as large or larger. The real moments on neptunium, and their order, may be quite different, or they may vanish.", "In our tests on oxides, the gap in r²SCAN with a U missed measured ones by 0.5 eV on average, and was about as often too wide as too narrow."], "caution": "Some of these results are doubtful; see the notes after them.", "values": {"magnetic_order": "antiferromagnetic", "kind_of_order_is_decided_in_this_method": true, "net_moment_μB_per_formula_unit": 0.0, "site_moments_μB": {"Co": [2.17, -2.17], "Np": [0.87, -0.87], "O1": [0.04, -0.04], "O2": [0.12, -0.12]}, "with_spin_orbit": {"sizes_of_spin_moments_μB": {"Co": 2.17, "Np": 0.82}}, "without_it_on_the_same_k_points": {"sizes_of_spin_moments_μB": {"Co": 2.17, "Np": 0.87}}, "list_of_orders": [{"order": "the ground state's order (spins opposed in half of the Co–Np pairs at 3.95 Å and all at 4.69 Å)", "energy_meV_per_magnetic_atom": -15.8}, {"order": "spins opposed in half of the Co–Np pairs at 3.95 Å and none at 4.69 Å", "energy_meV_per_magnetic_atom": -14.6}, {"order": "spins opposed in half of the Co–Np pairs at 3.95 Å and half at 4.69 Å", "energy_meV_per_magnetic_atom": -11.4}, {"order": "Co opposed to Np (spins opposed in all of the Co–Np pairs at 3.95 Å and all at 4.69 Å)", "energy_meV_per_magnetic_atom": -11.3}, {"order": "parallel spins", "energy_meV_per_magnetic_atom": 0}]}, "structure": {"cell": {"a": 5.584, "c": 9.385}, "sites": [["K", "4d", 0, 0.5, 0.25], ["Co", "2a", 0, 0, 0], ["Np", "2b", 0, 0, 0.5], ["O", "4e", 0, 0, 0.303], ["O", "8h", 0.2251, 0.2251, 0]], "relaxed_in": "r²SCAN+U (U = 2.3 eV on Co and 1 eV on Np)", "starting_structure": "a calculated one from the Alexandria database"}, "ground_state": {"method": "r²SCAN+U", "program": "dft", "energy_above_hull_meV_per_atom": 117}, "notes_on_the_results": {"notes": ["By their coarse meshes of k-points, the list's energies can be several meV off.", "Spins are opposed in half of the Co–Np pairs at 3.95 Å and in all at 4.69 Å. The pairs that O bridges at over 140° are Co–O–Np at 3.95 Å (180°), half opposed.", "This is the lowest state found from eight collinear starts. The list's distances and energies, per Co or Np atom, are from rougher runs with fewer k-points, on the structure relaxed from parallel spins. With the two compared states relaxed and with the full k-points, this state lies 16.1 meV per Co or Np atom below parallel spins. The list leaves out further states, from −10.0 up.", "The electrons with a U may settle in several states, and this is the lowest that a search found in this cell."]}}